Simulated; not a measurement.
{"formula": "Au13Si2", "space_group": "P-1", "property": "orbital make-up of the electronic states", "method": {"name": "r²SCAN, with Löwdin's projections of the states", "program": "our DFT code", "known_error": "In our tests on 61 crystals, our DFT code and VASP agreed within 0.05 eV on a centre and 1 point on a share nine times in ten, but another choice of orbitals often changes a share by 10 to 60% of itself, and typically moves a centre by 0.1 eV, or by 0.3 for an early metal's d and 0.7 for a metal's p."}, "notes": ["Our DFT code projects the states on free atoms' orbitals, made orthogonal by Löwdin's method, and our own script averages over energy, so counts and shares are approximate.", "A shell's centre is the mean energy of the middle 80% of its filled states, over all its element's atoms, and its marks are the means around their 10% and 90% points. Its count includes its share of the bonds, so a formally empty shell has one too.", "Energies are from the Fermi level, and states are counted down to −12 eV, or −17 for Si 3p. A shell may have gaps between its marks, so its centre is a mean and needn't be a level. Weight in a distant band can pull a mark far out, and the centre too.", "Densities of states are of both spins, and are converged to about 5%, except beside narrow peaks and in dips. Those at the Fermi level are averaged over about 0.1 eV, so beside a steep edge they take in its tail.", "These states are calculated without spin–orbit coupling, which would split Au 5d."], "caution": "Some of these results are doubtful; see the notes after them.", "values": {"filled_shells": {"Au 5d": {"electrons_per_atom": 9.7, "centre_eV": -4.51, "lower_mark_eV": -6.5, "upper_mark_eV": -2.6}, "Si 3p": {"electrons_per_atom": 3.0, "centre_eV": -4.7, "lower_mark_eV": -7.7, "upper_mark_eV": -0.7}}, "states_at_the_fermi_level_per_eV_per_atom": 0.33, "mean_states_per_eV_per_atom_in_ranges_from_the_fermi_level": {"−1.5 to 0 eV": 0.32, "−0.3 to 0 eV": 0.31, "0 to 0.3 eV": 0.32, "0 to 1.5 eV": 0.27}, "shares_at_the_fermi_level_percent": {"Au 5d": 28, "Si 3p": 21, "the rest": 51}, "states_at_the_fermi_level_per_eV_per_atom_of_its_element": {"Au 5d": 0.11, "Si 3p": 0.54}}, "structure": {"cell": {"a": 5.129, "b": 6.487, "c": 8.521, "alpha": 76.5, "beta": 85.61, "gamma": 80}, "sites": [["Au", "1a", 0, 0, 0], ["Au", "2i", 0.0275, 0.596, 0.2699], ["Au", "2i", 0.2425, 0.5926, 0.9456], ["Au", "2i", 0.2599, 0.1009, 0.5682], ["Au", "2i", 0.2559, 0.2022, 0.1952], ["Au", "2i", 0.4221, 0.6067, 0.6276], ["Au", "2i", 0.4832, 0.1918, 0.862], ["Si", "2i", 0.2219, 0.849, 0.3863]], "relaxed_in": "r²SCAN", "starting_structure": "a calculated one from the Alexandria database"}, "ground_state": {"method": "r²SCAN", "program": "our DFT code", "energy_above_hull_meV_per_atom": 62, "magnetic_order": "none"}, "notes_on_the_results": {"notes": ["Within 1.5 eV of the Fermi level the density of states, per eV and atom and averaged over about 0.1 eV, is highest (0.40) at the lower end of that range. Within 1.5 eV of the Fermi level it is lowest (0.24) at +1.20 eV.", "The rest of the states lies in shells that aren't named, such as most elements' outer s, or in no orbital, as between the atoms. At the Fermi level it is so large that the named shells are a poor description. Most metals' empty p shells aren't projected on, so their neighbours' counts and shares take in part of that weight."]}, "run_times": {"this_property": ["Our DFT code, r²SCAN single point with density of states (15 atoms, 210 k-points, 1,144-point k-mesh for the density of states): 59 s on 16 vCPUs (AMD EPYC)."]}}